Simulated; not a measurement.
{"film": "amorphous As₂Se₃", "guest": "Hf", "charge": "0", "method": "Plane-wave PAW DFT in our DFT code, at Γ, in fixed periodic cells with one added atom of the guest. Many starts were proposed by a learned potential, and r²SCAN found every structure here, with a cutoff of 330 eV, coarse grids and a held total spin. Energies are single points at those structures, with a free spin and the program's search for lower electronic states, in r²SCAN, r²SCAN+rVV10 and PBEsol at 570 eV, and in HSE06 and DD-PBE0 at 510 eV. (The cutoffs are smooth, and the program's warnings quote their upper ends, 10% higher.) Another method may prefer another site, spin or path than r²SCAN's. DD-PBE0 is PBE0 with 1/ε∞ of exact exchange, here 0.13. A full shell with a wide gap was tested for a magnetic state only in r²SCAN. There is no spin–orbit coupling, and no thermal or zero-point term. A cell's highest filled and lowest empty Kohn–Sham levels are given where they lie at the guest, shifted for its images, which can put them outside the gap.", "cells": "The film is modelled by 6 periodic cells, with no surface, which were chosen from 10 for a low energy and a wide gap. First a learned NEP potential quenched them from the melt at a median rate of about 0.5 K/ps under 0.3 GPa, and the learned PET-MAD-S 1.6 annealed those. r²SCAN, in an earlier build of our DFT code, then aged each by keeping whichever of over 100 local disturbances lowered it, and r²SCAN+rVV10 relaxed it to zero stress. This record uses 2 of them.", "check_against_measurements": "This film and charge haven't been checked. In the method's main check, which it missed, singly charged ions' barriers in SiO₂ and As₂Se₃ were about a quarter too low. Six looser comparisons were from 56% too low to 31% too high, and four disputed or doubtful measurements were missed by factors of 2 to 9.", "known_errors": "Cells' barriers scatter by a median 21% of their mean. A missed chain leaves a barrier too high, and a missed site too low. Searched twice as hard from another seed, 11 barriers under 2.8 eV moved by a mean of 7% (37% at worst). Higher ones are usually too high: 11 moved by a mean of 12% (39% at worst), mostly downwards. The RPA, at r²SCAN's structures, differed from 113 full shells' barriers by a mean of 4%, and VASP's r²SCAN from 14 barriers by 1%. In cells four times as large, 9 barriers at charge +1 moved by a mean of 1.4%, and 3 other saddles weren't found again. Real films have rarer and deeper traps, and other defects, than a few small cells do.", "film_alone": {"atoms_in_a_cell": {"As": 42, "Se": 63}, "density_g_per_cm3": 4.47, "r²SCAN_permittivity_at_Γ_as_a_median_of_three_cells": {"static": 10.57, "optical": 7.47}, "gap_at_Γ_eV": {"r²SCAN": 1.52, "r²SCAN+rVV10": 1.5, "PBEsol": 1.23, "HSE06": 2.0, "DD-PBE0": 2.0}, "flaws_summed_over_these_cells": {"As with 4 bonds": 1, "Se with 3 bonds": 2, "Se with 1 bonds": 1}}, "definitions": "A cell's barrier is the highest top on the lowest chain of hops found that takes the guest from its lowest site to a site at least 10 Å away, and counts from the lowest site. The search, in r²SCAN, pulled the guest from the low sites in many directions, ran elastic bands between some of them, converged the saddles that mattered, and relaxed to both sides of each. The other methods were run only at the first site and r²SCAN's one or two highest tops, so they can miss their own highest. It's that atom's own barrier, with no field and no other defect. The charge is the whole cell's, and the barrier has no correction for its images. The film's strain energy is that of its atoms as they stand, with the guest taken away, over the untouched film. Its lasting change compares the last site with the first, each emptied and relaxed. Two of the film's atoms count as bonded up to 0.33 Å over their covalent radii's sum, unless both are Si, Ge, B or P and they share two or more N, O or C neighbours. A bond is listed as broken or made only if their distance also changes by over 0.5 Å, and a metal's contacts with metals, Si or Ge aren't listed.", "this_charge's_mean_energy_over_the_stablest_at_mid-gap_eV": {"r²SCAN": 0.0, "HSE06": 0.0}, "mean_barrier_eV": {"r²SCAN": 2.3, "r²SCAN+rVV10": 2.27, "PBEsol": 1.63, "HSE06": 2.3, "DD-PBE0": 2.17}, "methods_spread_percent_of_r²SCAN's": 29, "methods_agree_on_the_cells'_order": false, "rates": {"about": "log₁₀ of the rate a second of such a move, from each method's mean barrier, with an assumed prefactor of 10¹³ a second, no field, and the film and the charge unchanged. An error of 0.2 eV is 1.5 powers of ten at 400 °C.", "100 °C": {"r²SCAN": -18.1, "r²SCAN+rVV10": -17.7, "PBEsol": -9.0, "HSE06": -18.1, "DD-PBE0": -16.3, "r²SCAN's_slowest_and_fastest_cells": [-19.3, -16.7]}, "400 °C": {"r²SCAN": -4.2, "r²SCAN+rVV10": -4.0, "PBEsol": 0.8, "HSE06": -4.2, "DD-PBE0": -3.2, "r²SCAN's_slowest_and_fastest_cells": [-4.9, -3.5]}}, "by_cell": {"cell 1": {"search": "283 pulls (115 of them drawing together atoms of the film that had lost a bond) and 10 bands met 257 sites and 25 converged saddles, in 21,924 force calls, of which the last 5,537 gained little or nothing.", "barrier_eV": {"r²SCAN": 2.39, "r²SCAN+rVV10": 2.35, "PBEsol": 1.57, "HSE06": 2.44, "DD-PBE0": 2.2}, "r²SCAN": {"lowest_site": {"film's_bonds_changed": {"broken": {"As–Se": 5, "Se–Se": 1}, "made": {"As–As": 1, "As–Se": 3}}, "neighbours_Å": "Se 2.52, Se 2.60, Se 2.64, Se 2.65, Se 2.85, As 3.02", "guest's_Bader_charge_e": 2.0, "cell's_moment_μB": 0, "film's_strain_energy_eV": 4.1, "atoms_within_3.6_Å_of_the_guest_xyz": "Se 2.22 -0.76 -0.90; Se -0.42 2.06 -1.53; Se -1.33 -1.89 -1.27; Se 0.35 1.69 2.01; Se -1.95 -0.89 1.88; As 1.21 -1.93 1.98"}, "highest_top": {"distance_from_the_lowest_site_Å": 7.8, "film's_bonds_changed_since_then": {"broken": {"As–Se": 8}, "made": {"As–As": 1, "As–Se": 8}}, "neighbours_Å": "Se 2.54, Se 2.58, Se 2.60, Se 2.62, Se 2.71", "guest's_Bader_charge_e": 1.97, "cell's_moment_μB": 0, "film's_strain_energy_eV": 5.44, "atoms_within_3.6_Å_of_the_guest_xyz": "Se 0.52 -0.07 2.49; Se 1.41 2.15 -0.13; Se 0.51 -2.35 -1.00; Se -2.03 0.68 -1.52; Se 1.71 0.64 -2.00; As -0.33 0.18 -3.32; Se -2.94 -0.83 1.87"}, "hops": [{"top_eV": 1.81, "top_is": "the highest point of a pull or a band, as no saddle converged", "neighbours_at_the_top_Å": "Se 2.50, Se 2.55, Se 2.62, Se 2.93, As 3.02, Se 3.17, As 3.18, Se 3.35", "next_site_eV": 0.88, "neighbours_there_Å": "Se 2.50, Se 2.52, Se 2.62, Se 2.73, Se 2.77, As 3.11", "guest_moves_Å": 3.7, "film's_largest_move_Å": 1.0, "lesser_sites_passed": 2}, {"top_eV": 2.02, "neighbours_at_the_top_Å": "Se 2.48, Se 2.54, Se 2.58, Se 2.61, As 3.13, Se 3.41", "next_site_eV": 1.29, "neighbours_there_Å": "Se 2.64, Se 2.65, Se 2.66, Se 2.73, Se 2.77, Se 2.88, As 3.02", "guest_moves_Å": 2.6, "film's_largest_move_Å": 1.4, "lesser_sites_passed": 4}, {"top_eV": 2.38, "neighbours_at_the_top_Å": "Se 2.60, Se 2.64, Se 2.66, Se 2.81, Se 2.83, Se 2.84, As 2.96", "next_site_eV": 1.39, "neighbours_there_Å": "Se 2.56, Se 2.61, Se 2.61, Se 2.69, Se 2.79, Se 2.99, As 3.03", "guest_moves_Å": 0.8, "film's_largest_move_Å": 2.1}, {"top_eV": 2.39, "neighbours_at_the_top_Å": "Se 2.54, Se 2.58, Se 2.60, Se 2.62, Se 2.71", "next_site_eV": 1.33, "neighbours_there_Å": "Se 2.55, Se 2.59, Se 2.60, Se 2.60, Se 2.65", "guest_moves_Å": 2.5, "film's_largest_move_Å": 1.8, "lesser_sites_passed": 9}, {"top_eV": 2.08, "neighbours_at_the_top_Å": "Se 2.52, Se 2.60, Se 2.60, Se 2.64, Se 2.70, Se 3.52", "next_site_eV": 0.73, "neighbours_there_Å": "Se 2.59, Se 2.62, Se 2.62, Se 2.64, Se 2.79, Se 2.94, Se 3.06", "guest_moves_Å": 2.0, "film's_largest_move_Å": 3.4, "lesser_sites_passed": 10}, {"top_eV": 1.59, "neighbours_at_the_top_Å": "Se 2.60, Se 2.61, Se 2.63, Se 2.67, Se 2.72, Se 2.89, Se 3.02", "next_site_eV": 1.05, "neighbours_there_Å": "Se 2.57, Se 2.61, Se 2.64, Se 2.76, Se 2.79, Se 2.81, Se 2.85", "guest_moves_Å": 0.9, "film's_largest_move_Å": 2.9, "lesser_sites_passed": 6}], "film's_bonds_changed_at_the_end": {"broken": {"As–Se": 11, "As–As": 1, "Se–Se": 2}, "made": {"As–Se": 11, "As–As": 1, "Se–Se": 2}}, "lasting_change_in_the_film_eV": 0.15}}, "cell 2": {"search": "156 pulls (48 of them drawing together atoms of the film that had lost a bond) and 9 bands met 175 sites and 12 converged saddles, in 10,971 force calls, of which the last 4,130 gained little or nothing.", "barrier_eV": {"r²SCAN": 2.2, "r²SCAN+rVV10": 2.18, "PBEsol": 1.7, "HSE06": 2.16, "DD-PBE0": 2.13}, "r²SCAN": {"lowest_site": {"film's_bonds_changed": {"broken": {"As–Se": 5, "Se–Se": 1}, "made": {"As–Se": 2, "As–As": 1}}, "neighbours_Å": "Se 2.50, Se 2.55, Se 2.63, Se 2.66, Se 2.79", "guest's_Bader_charge_e": 2.0, "cell's_moment_μB": 0, "film's_strain_energy_eV": 3.44, "atoms_within_3.6_Å_of_the_guest_xyz": "Se -1.14 1.02 -1.98; Se -1.51 0.26 2.03; Se -0.82 -2.45 -0.52; Se 1.26 2.25 0.63; Se 2.45 -0.70 -1.14"}, "highest_top": {"distance_from_the_lowest_site_Å": 9.3, "film's_bonds_changed_since_then": {"broken": {"As–Se": 9, "As–As": 1}, "made": {"As–Se": 10, "As–As": 1}}, "neighbours_Å": "Se 2.54, Se 2.61, Se 2.74, Se 2.76, As 2.82, Se 2.94, As 2.97", "guest's_Bader_charge_e": 1.98, "cell's_moment_μB": 0, "film's_strain_energy_eV": 4.28, "atoms_within_3.6_Å_of_the_guest_xyz": "Se 0.03 1.08 2.30; Se 2.60 0.05 0.22; Se -1.84 -1.97 0.46; Se -2.12 1.23 -1.27; As 0.76 -2.02 -1.82; Se 0.44 0.92 -2.75; As 0.43 -2.71 1.15"}, "hops": [{"top_eV": 0.86, "top_is": "the highest point of a pull or a band, as no saddle converged", "neighbours_at_the_top_Å": "Se 2.53, Se 2.56, Se 2.64, Se 2.66, Se 2.86, Se 3.23", "next_site_eV": 0.05, "neighbours_there_Å": "Se 2.55, Se 2.56, Se 2.64, Se 2.65, Se 2.90, Se 3.02", "guest_moves_Å": 0.2, "film's_largest_move_Å": 1.7}, {"top_eV": 1.01, "neighbours_at_the_top_Å": "Se 2.53, Se 2.53, Se 2.61, Se 2.65, Se 2.89, As 3.17, Se 3.47", "next_site_eV": 0.52, "neighbours_there_Å": "Se 2.55, Se 2.56, Se 2.58, Se 2.60, Se 2.86", "guest_moves_Å": 2.6, "film's_largest_move_Å": 2.0, "lesser_sites_passed": 4}, {"top_eV": 1.8, "neighbours_at_the_top_Å": "Se 2.54, Se 2.60, Se 2.68, Se 2.74, Se 2.84, As 2.98, As 3.07", "next_site_eV": 1.18, "neighbours_there_Å": "Se 2.63, Se 2.67, Se 2.69, Se 2.75, As 2.83, Se 2.92, Se 2.94", "guest_moves_Å": 2.8, "film's_largest_move_Å": 1.6, "lesser_sites_passed": 3}, {"top_eV": 2.2, "top_is": "the highest point of a pull or a band, as no saddle converged", "neighbours_at_the_top_Å": "Se 2.56, Se 2.67, As 2.72, Se 2.72, Se 2.81, Se 2.86, As 3.10", "next_site_eV": 1.69, "neighbours_there_Å": "Se 2.57, Se 2.70, Se 2.73, Se 2.81, Se 2.81, As 2.85, As 3.01, Se 3.06", "guest_moves_Å": 2.2, "film's_largest_move_Å": 1.9, "lesser_sites_passed": 1}, {"top_eV": 2.2, "top_is": "a site with next to no barrier beside it", "neighbours_at_the_top_Å": "Se 2.54, Se 2.61, Se 2.74, Se 2.76, As 2.82, Se 2.94, As 2.97", "next_site_eV": 0.78, "neighbours_there_Å": "Se 2.51, Se 2.57, Se 2.61, Se 2.71, As 2.77, Se 2.77", "guest_moves_Å": 2.5, "film's_largest_move_Å": 2.6, "lesser_sites_passed": 3}, {"top_eV": 1.55, "neighbours_at_the_top_Å": "Se 2.43, Se 2.53, Se 2.64, Se 2.72, As 2.99, As 3.03", "next_site_eV": 0.8, "neighbours_there_Å": "Se 2.40, Se 2.58, Se 2.62, Se 2.63, As 2.92", "guest_moves_Å": 1.8, "film's_largest_move_Å": 2.7}], "film's_bonds_changed_at_the_end": {"broken": {"As–Se": 17, "As–As": 1}, "made": {"As–Se": 17, "As–As": 1}}, "lasting_change_in_the_film_eV": 0.73}}}, "doubts": ["Some of these results are doubtful; see the notes after them."], "notes_on_the_results": {"doubts": ["In cell 1 the guest leaves the film damaged, so a lower way probably exists, which may be a collective one.", "At the lowest site in cell 2, the guest binds to or undoes a flaw of the cell's own (Se with 1 bonds, Se with 3 bonds), which may hold some of the charge, and may be rarer in a real film.", "In cell 2 the guest leaves the film damaged, so a lower way probably exists, which may be a collective one."]}, "run_times": ["further relaxations at one charge, in r²SCAN at the searches' cutoff, in our DFT code, 2 runs (106 atoms): 164 to 179 s each on one H100.", "a stretch of the search for hops, in r²SCAN at the searches' cutoff, in our DFT code, 4 runs (106 atoms): 401 to 2,006 s each on one H100.", "searches for saddles and their ends with a learned potential, and not DFT, 4 runs (106 atoms): 682 to 1,022 s each on one shared H100.", "single points in r²SCAN, with the search for lower states, in our DFT code, 8 runs (105 to 106 atoms): 612 to 3,439 s each on 8 vCPUs (AMD EPYC 9755).", "single points in r²SCAN, then r²SCAN+rVV10, then PBEsol, with the search for lower states, in our DFT code, 6 runs (106 atoms): 632 to 991 s each on 8 vCPUs (AMD EPYC 9755).", "single points in HSE06, then DD-PBE0, with the search for lower states, in our DFT code, 6 runs (106 atoms): 49 to 58 s each on one H100.", "relaxations of the film with the guest taken out, in r²SCAN at the searches' cutoff, in our DFT code, 2 runs (105 atoms): 1,120 to 1,412 s each on 4 vCPUs (AMD EPYC 9755)."]}